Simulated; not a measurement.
{"formula": "Ba6P3O", "space_group": "Cmc2_1", "property": "lattice thermal conductivity", "of": {"temperature_K": 300}, "method": {"name": "the phonons' Boltzmann equation with three-phonon, four-phonon and isotope scattering but none by electrons or spins, and wave-like tunnelling between branches, on forces from r²SCAN+rVV10", "program": "The DFT code, phono3py 4.13 and FourPhonon 1.3, with our own scripts for the force constants", "known_error": "In our test on six metals, against the lattice's part in published calculations that have the electrons' scattering, three came within 15% and three were about 2 to 4 times too high, and four carbides and nitrides that we checked for their high values were 4 to 9 times too high."}, "notes": ["The crystal is taken as perfectly ordered, and any mixing of its elements on one kind of site, as in a solid solution, would usually lower the conductivity, and greatly if their masses differ widely.", "The conductivity is a mean over directions, for the perfect lattice as it is at 0 K, whether or not that survives to this temperature.", "The force constants were fitted to the forces in 70 randomly displaced supercells, without the long-range forces of Born charges, which need a gap.", "The forces are those of the ferromagnetic state that was calculated, at 0 K. Heat that the spins carry is left out, and so is their scattering of phonons. That scattering would lower the lattice's part, above all where the spins are disordered.", "The strongest bonds set the cubic forces' share, which says little of a loosely held atom.", "The carriers' medians are weighted by the heat that each mode carries, and that of the free path needn't be the product of the other two. These medians follow whichever modes still carry the heat, so more scattering can raise them.", "Branches are counted from the lowest at each wavevector.", "The phonons' mesh has 270 wavevectors, and a listed mode's share of the heat is that of all its equivalent wavevectors together. The modes nearest Γ also stand for the longer waves that the mesh misses, so their shares, and those of the lowest frequencies, depend on the mesh.", "Tunnelling between branches is in the conductivity, and is left out of the shares of the heat and of the medians.", "An element's sites are numbered in the order in which the structure lists them.", "The heat capacity and the diffusivity too are the vibrations' alone.", "The supercells' electrons are smeared by 0.2 eV, which weakens any anomaly that comes from the Fermi surface.", "Wavevectors q are in the reciprocal axes of the conventional cell. After ≡ comes the shortest equivalent one.", "The remaining notes are on the crystal's structure and ground state.", "r²SCAN+rVV10 can give a metal moments that are too large, or that the real one lacks, and can choose the wrong order."], "caution": "The crystal's structure or ground state is in some doubt; see the notes after the results.", "values": {"conductivity_W_per_m_K": 1.1, "conductivity_by_axis_W_per_m_K": {"a": 1.0, "b": 0.91, "c": 1.5}, "isotopically_pure_conductivity_W_per_m_K": 1.1, "conductivity_in_100_nm_grains_W_per_m_K": 0.84, "conductivity_by_axis_within_one_100_nm_grain_W_per_m_K": {"a": 0.77, "b": 0.7, "c": 1.1}, "frequency_below_which_heat_is_carried_in_100_nm_grains_cm-1": {"50%": 30, "90%": 75}, "percent_of_heat_by_the_lowest_three_branches_in_100_nm_grains": 61, "lattice_thermal_diffusivity_mm2_per_s": 1.0, "isochoric_heat_capacity_MJ_per_m3_K": 1.1, "heat_carriers": {"median_free_path_nm": 29, "median_speed_km_per_s": 1.5, "median_lifetime_ps": 14, "percent_of_heat_capacity_that_carries_half_the_heat": 0.85}, "frequency_below_which_heat_is_carried_cm-1": {"50%": 26, "90%": 69}, "percent_of_heat_by_frequency_cm-1": {"0 to 20": 33, "20 to 30": 26, "30 to 40": 16, "40 to 50": 7, "50 to 60": 5, "60 to 70": 4, "70 to 80": 3, "80 to 90": 2, "over 90": 4}, "percent_of_heat_by_branch": {"1": 18, "2": 29, "3": 23, "4": 6, "5": 3, "6": 1, "7 to 60": 20}, "modes_that_carry_the_most_heat": [{"branch": 3, "at": "q = (0, 0, 1/9)", "equivalent_wavevectors": 2, "frequency_cm-1": 19, "speed_km_per_s": 3.7, "lifetime_ps": 60, "percent_of_heat": 5.1}, {"branch": 2, "at": "q = (0, 1/3, 1/9)", "equivalent_wavevectors": 4, "frequency_cm-1": 17, "speed_km_per_s": 2.1, "lifetime_ps": 53, "percent_of_heat": 3.6}, {"branch": 3, "at": "q = (1/5, 0, 1/9)", "equivalent_wavevectors": 4, "frequency_cm-1": 24, "speed_km_per_s": 3.1, "lifetime_ps": 23, "percent_of_heat": 2.8}, {"branch": 3, "at": "q = (1/5, 0, 0)", "equivalent_wavevectors": 2, "frequency_cm-1": 18, "speed_km_per_s": 3.2, "lifetime_ps": 36, "percent_of_heat": 2.7}, {"branch": 2, "at": "q = (1/5, 0, 1/9)", "equivalent_wavevectors": 4, "frequency_cm-1": 14, "speed_km_per_s": 1.9, "lifetime_ps": 59, "percent_of_heat": 2.6}, {"branch": 2, "at": "q = (1/5, 1/3, 1/9)", "equivalent_wavevectors": 8, "frequency_cm-1": 19, "speed_km_per_s": 1.8, "lifetime_ps": 31, "percent_of_heat": 2.5}, {"branch": 3, "at": "q = (1/5, 1/3, 1/9)", "equivalent_wavevectors": 8, "frequency_cm-1": 30, "speed_km_per_s": 2.6, "lifetime_ps": 12, "percent_of_heat": 2.2}, {"branch": 3, "at": "q = (0, 1/3, 0)", "equivalent_wavevectors": 2, "frequency_cm-1": 24, "speed_km_per_s": 3.1, "lifetime_ps": 21, "percent_of_heat": 2.1}], "heat_capacity_weighted_anharmonic_linewidth_percent_of_frequency": 3.1, "cubic_forces_at_classical_thermal_displacements_percent_of_harmonic": 23, "four_phonon_percent_of_heat_carrying_phonons_scattering": 6, "tunnelling_percent_of_conductivity": 12}, "structure": {"cell": {"a": 12.426, "b": 15.492, "c": 7.507}, "sites": [["Ba", "4a", 0, 0.0365, 0], ["Ba", "4a", 0, 0.212, 0.4844], ["Ba", "8b", 0.1515, 0.2607, 0.9964], ["Ba", "8b", 0.1534, 0.4837, 0.4661], ["P", "4a", 0, 0.3796, 0.7447], ["P", "8b", 0.1817, 0.1051, 0.6967], ["O", "4a", 0, 0.1787, 0.1475]], "relaxed_in": "r²SCAN+rVV10", "starting_structure": "a calculated one from the Alexandria database"}, "ground_state": {"method": "r²SCAN+rVV10", "program": "dft", "energy_above_hull_meV_per_atom": 58, "magnetic_order": "ferromagnetic", "kind_of_order_is_decided_in_this_method": false}, "notes_on_the_results": {"notes": ["In r²SCAN+rVV10 the crystal has no gap, or one of under 0.1 eV. Heat that electrons carry, which is most of a good metal's, is left out, and so is their scattering of phonons. In our test, InAs, InSb and black phosphorus, whose calculated gaps are under 0.1 eV, came within 13% of their measured conductivities. Cu, TiC and θ-TaN came within 15% of the lattice's part in published calculations that have that scattering, but W was 4 times as high. Al was about 2 to 3.5 times as high as published even without it. TiN, HfN, TaC and NbC, which were checked for their high values, were 4 to 9 times as high as published lattice parts.", "The conductivity would be 6% higher without four-phonon scattering, and 1% lower in the relaxation-time approximation.", "Our own correction for the longest sound waves, which phono3py's mesh samples poorly, gives 13% of the conductivity.", "The grains' walls are taken to scatter every phonon. The conductivity in grains includes 0.13 W/(m K) of tunnelling, which was calculated again with the walls' scattering added to the modes' widths. The values by axis within one grain include tunnelling.", "Tunnelling isn't calculated again for the mean values without four-phonon scattering and with one isotope of each element, but is held at 0.13 W/(m K).", "By the fitted force constants, the lowest optical mode at Γ is 37 cm⁻¹, with 85% of its kinetic energy on Ba (62% on Ba3 and 19% on Ba4) and 12% on P; and the lowest mode of the waves that double the cell, at the zone-boundary point q = (1, 0, 0) ≡ (0, 1, 0), is 22 cm⁻¹, moving the atoms mostly along a, with 86% of its kinetic energy on Ba (43% on Ba4 and 23% on Ba3) and 14% on P. Under 40 cm⁻¹ the fit can be off by tens of cm⁻¹, and can hide a weak instability. A mode can be low because its atoms are heavy, so these shares needn't show which atom is held most loosely.", "A separate calculation of its harmonic spectrum, by frozen waves, found no imaginary mode at its own wavevectors.", "The remaining notes are on the crystal's structure and ground state.", "The magnetic order is undecided, since a rougher run with opposed spins, which are slight within the atomic spheres, ended near or below parallel spins and wasn't followed up."]}, "run_times": {"this_property": ["Drawing of randomly displaced supercells: 2 s on 4 vCPUs (AMD EPYC).", "r²SCAN+rVV10 single point, 74 runs (spin-polarised): from 52 s (60 atoms, 2×2×2 k-mesh) to 6.5 min (100 atoms, 12 k-points) on 16 vCPUs, summing to 3.2 h.", "phono3py and FourPhonon, phonon Boltzmann transport with three-phonon scattering and randomly sampled four-phonon processes, after a fit of force constants to given forces (20 atoms, 270 three-phonon q-points): 5.7 min on 16 vCPUs (AMD EPYC).", "Together these used 53 vCPU-hours."]}}